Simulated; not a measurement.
{"material": "amorphous Ge₃₉Se₃₃S₂₈", "family": "infrared chalcogenide glasses", "design": {"base": "S", "second": "Ge", "second_percent": 39, "third": "Se", "third_percent": 33, "fourth": null, "fourth_percent": 0}, "nominal_atomic_percent": {"Ge": 39.0, "S": 28.0, "Se": 33.0}, "method": "One cell of this glass, which learned potentials quenched from the melt and DFT then relaxed. One cell's values scatter about the glass's. The melts were cooled under a load, which was chosen to bring six trial glasses near their measured densities. So fast a quench leaves more disorder than a real glass has, and the composition may really crystallise or unmix. VASP then calculated the cells in r²SCAN+rVV10 at one k-point, without spin. A cell counts as relaxed if no force is over 0.15 eV/Å. A learned potential proposes how the ions follow a strain or a field, and directions in which it slides are pinned. That can leave one cell's modulus a fifth too high. The moduli are Voigt's averages, an upper bound. Neighbours are counted within 0.4 Å of the sum of their covalent radii but not across four-membered rings, and their means are over the atoms. The mean bond length averages each kind of bond's median. The formation energy is from the elements' crystals and molecules, whose runs had their own cutoff and k-meshes, with no correction. The electrons' responses are plain r²SCAN's. The spectrum is of independent electrons on a finer mesh, with the empty bands raised by HSE06's shift. Tauc's line is fitted where α is 100,000 to 400,000 per cm. The index is at 1550 nm, from that spectrum alone. The index leaves out the defects' absorption, below the Tauc gap or under 0.25 eV in r²SCAN. A nearly gapless cell's index can be a fifth from the others'.", "check_against_measurements": {"summary": "Against measurements on chalcogenide films and glasses, this method's mean error, and its root-mean-square error in a change, were: density 3% low and 4% (32 cases, and 1 with no value); Young's modulus 14% low and 20% (32 cases); index 7% high and 11% (18 cases); dielectric constant κ 4% high and 24% (8 cases, and 2 with no value); Tauc gap 22% low and 29% (27 cases). Over amorphous materials of all sorts, they were 1% high and 2% for 50 bond lengths, and 1% high and 13% for 53 coordination numbers. Between like materials the Tauc gap did no better than predicting no change. There were too few cases to judge dielectric constant κ. No formation energy or thermal conductivity was compared.", "properties": {"density": {"bar": "met", "least_change_taken_as_resolved": "10%"}, "Young's modulus": {"bar": "missed, with an error in a change of 20%, against a bar of 13% and 44% for predicting no change", "least_change_taken_as_resolved": "22%"}, "refractive index": {"bar": "missed, with an error in a change of 11%, against a bar of 3.5% and 22% for predicting no change", "least_change_taken_as_resolved": "13%"}, "mean bond length": {"bar": "missed, with an error in a change of 2.7% among films, against a bar of 2% and 22% for predicting no change", "least_change_taken_as_resolved": "4%"}, "mean coordination number": {"bar": "missed, with an error in a change of 13% (15% among films), against a bar of 10% and 69% for predicting no change", "least_change_taken_as_resolved": "17%"}}, "failed": {"Tauc gap, between like materials": "an error in a change of 29%, against a bar of 9% and 24% for predicting no change"}}, "atoms_in_the_cell": {"Ge": 39, "S": 28, "Se": 33}, "density_g_per_cm3": 3.899, "mean_coordination": 2.74, "mean_bond_length_angstrom": 2.338, "formation_energy_ev_per_atom": -0.216, "failures": ["It gave no elastic constants. They came out unstable, which this method's noise can cause."], "structure_from_the_learned_potential": {"cubic_cell_side_angstrom": 13.94, "positions_angstrom": {"Ge": [[3.426, 11.207, 7.643], [11.908, 13.658, 13.15], [0.298, 7.218, 4.409], [2.642, 4.493, 4.88], [2.264, 11.779, 3.695], [0.329, 11.43, 13.327], [13.727, 12.339, 3.04], [3.604, 4.236, 8.365], [8.864, 3.103, 4.191], [12.649, 7.148, 7.437], [6.163, 11.289, 0.359], [7.903, 13.85, 2.075], [13.715, 2.689, 12.028], [6.311, 9.15, 3.154], [5.619, 6.134, 0.875], [4.894, 2.242, 9.454], [6.679, 12.181, 8.481], [13.459, 8.15, 11.596], [2.48, 8.829, 11.09], [9.263, 6.22, 1.843], [13.535, 10.203, 6.75], [10.059, 6.519, 9.82], [6.644, 5.512, 8.844], [1.508, 0.448, 0.875], [11.627, 5.539, 13.184], [4.682, 11.245, 11.135], [7.043, 4.033, 11.792], [6.163, 9.963, 5.988], [10.396, 1.893, 7.066], [11.698, 12.663, 10.594], [12.376, 8.376, 1.634], [2.759, 1.648, 2.653], [10.338, 13.752, 4.377], [7.135, 13.56, 11.571], [5.001, 2.846, 2.747], [10.904, 9.83, 9.249], [12.788, 1.563, 8.903], [4.119, 5.385, 11.524], [9.366, 13.934, 0.003]], "S": [[4.851, 4.16, 4.535], [9.318, 0.101, 6.325], [12.073, 5.864, 9.159], [11.7, 1.953, 12.539], [6.453, 10.592, 10.006], [0.198, 3.042, 9.862], [13.382, 0.334, 1.795], [4.938, 13.343, 11.879], [5.868, 13.292, 1.533], [10.191, 11.879, 9.027], [13.462, 13.455, 9.379], [5.966, 3.908, 1.025], [2.043, 3.612, 6.853], [7.835, 11.101, 6.925], [9.17, 3.603, 6.333], [9.003, 12.34, 3.315], [7.667, 13.925, 9.445], [2.416, 6.727, 4.962], [1.034, 9.162, 13.074], [6.106, 6.368, 10.888], [7.061, 3.36, 9.366], [7.302, 8.322, 5.01], [3.757, 6.364, 13.476], [7.644, 9.948, 1.626], [13.716, 9.351, 4.524], [11.661, 7.833, 13.398], [5.28, 10.878, 4.165], [4.485, 9.271, 7.316]], "Se": [[4.679, 7.488, 2.557], [9.63, 8.607, 10.823], [5.0, 5.869, 7.264], [1.398, 3.582, 3.084], [9.981, 4.868, 11.541], [2.369, 12.178, 0.693], [12.932, 10.377, 10.421], [2.584, 11.284, 9.966], [13.904, 4.893, 12.972], [1.518, 1.176, 12.552], [0.234, 6.918, 2.033], [4.784, 13.117, 7.46], [10.778, 4.533, 1.185], [8.348, 11.919, 12.869], [7.756, 6.737, 13.931], [12.672, 5.806, 5.492], [12.563, 10.813, 1.272], [2.683, 0.193, 4.465], [8.537, 6.543, 7.976], [8.106, 5.319, 3.697], [6.975, 1.552, 3.776], [4.589, 3.083, 11.839], [1.586, 11.855, 6.405], [7.979, 1.534, 12.629], [2.414, 5.674, 9.982], [0.704, 8.245, 7.894], [10.387, 8.075, 2.895], [10.887, 8.764, 7.113], [12.705, 2.071, 6.593], [12.287, 12.578, 4.928], [4.406, 9.411, 12.525], [10.724, 1.931, 3.258], [10.489, 1.871, 9.422]]}}, "structure_relaxed_by_dft": {"cubic_cell_side_angstrom": 13.923, "positions_angstrom": {"Ge": [[3.473, 11.206, 7.688], [11.965, 13.801, 13.282], [0.264, 7.189, 4.376], [2.603, 4.466, 4.886], [2.274, 11.62, 3.621], [0.382, 11.234, 13.28], [13.712, 12.222, 2.989], [3.325, 4.352, 8.414], [8.893, 3.144, 4.216], [12.512, 7.058, 7.383], [6.394, 11.284, 0.262], [7.893, 0.002, 2.11], [0.03, 2.61, 12.106], [6.342, 9.209, 3.15], [5.592, 6.17, 0.882], [4.549, 2.36, 9.498], [6.74, 12.204, 8.532], [13.316, 8.05, 11.609], [2.593, 8.863, 11.074], [9.365, 6.067, 1.679], [13.521, 10.118, 6.834], [9.749, 6.467, 9.602], [6.434, 5.532, 8.758], [1.589, 0.351, 0.836], [11.963, 5.254, 12.82], [4.742, 11.347, 11.229], [7.054, 4.38, 11.737], [6.202, 9.984, 6.03], [10.414, 1.889, 7.108], [11.762, 12.628, 10.625], [12.346, 8.311, 1.526], [2.849, 1.59, 2.623], [10.379, 13.776, 4.386], [7.239, 13.708, 11.615], [5.013, 2.891, 2.803], [10.868, 9.812, 9.203], [12.846, 1.577, 8.957], [3.934, 5.362, 11.55], [9.421, 0.289, 0.103]], "S": [[4.834, 4.153, 4.637], [9.32, 0.113, 6.32], [11.77, 5.708, 8.991], [11.807, 2.024, 12.472], [6.501, 10.643, 10.091], [0.245, 3.103, 9.918], [13.447, 0.303, 1.811], [5.041, 13.439, 11.947], [5.914, 13.197, 1.514], [10.238, 11.894, 8.999], [13.546, 13.448, 9.388], [5.856, 3.915, 1.006], [1.878, 3.623, 6.831], [7.893, 11.089, 6.981], [9.186, 3.623, 6.368], [9.055, 12.386, 3.275], [7.697, 0.076, 9.451], [2.394, 6.705, 4.918], [1.069, 8.981, 12.986], [5.911, 6.429, 10.805], [6.76, 3.395, 9.351], [7.325, 8.358, 5.0], [3.742, 6.458, 13.497], [7.751, 9.929, 1.643], [13.664, 9.319, 4.577], [11.69, 7.726, 13.375], [5.323, 10.936, 4.204], [4.549, 9.271, 7.395]], "Se": [[4.68, 7.589, 2.549], [9.621, 8.541, 10.744], [4.725, 5.926, 7.249], [1.452, 3.518, 3.049], [9.424, 4.829, 11.205], [2.396, 12.027, 0.807], [12.931, 10.308, 10.351], [2.65, 11.365, 10.016], [0.451, 4.418, 13.498], [1.367, 0.654, 12.422], [0.317, 6.994, 2.002], [4.841, 13.102, 7.462], [10.794, 4.404, 0.943], [8.559, 12.126, 12.896], [7.718, 6.746, 13.886], [12.611, 5.746, 5.406], [12.519, 10.745, 1.22], [2.73, 0.064, 4.386], [8.226, 6.691, 7.796], [8.141, 5.298, 3.587], [6.964, 1.591, 3.833], [4.127, 3.059, 11.818], [1.627, 11.755, 6.433], [7.995, 1.737, 12.659], [2.234, 5.881, 10.022], [0.627, 8.072, 7.917], [10.425, 7.909, 2.837], [10.844, 8.768, 7.038], [12.72, 2.064, 6.625], [12.308, 12.55, 4.905], [4.413, 9.556, 12.658], [10.767, 1.987, 3.291], [10.538, 1.831, 9.465]]}}, "run_times": ["melt and quench on a learned NEP in LAMMPS, and an anneal on PET-MAD-S 1.6, 6 runs (100 atoms): 752 to 853 s each on 4 vCPUs (Intel Xeon).", "r²SCAN+rVV10 relaxation in VASP, 6 runs (100 atoms): 675 to 4,559 s each on 16 vCPUs (AMD EPYC, Intel Xeon).", "r²SCAN response to a field in VASP, 4 runs (100 atoms): 1,531 to 2,299 s each on 16 vCPUs (AMD EPYC).", "r²SCAN+rVV10 force constants in VASP, 4 runs (100 atoms): 506 to 708 s each on 16 vCPUs (AMD EPYC).", "r²SCAN+rVV10 elastic constants in VASP, 4 runs (100 atoms): 694 to 2,255 s each on 16 vCPUs (AMD EPYC).", "HSE06 levels in VASP, 4 runs (100 atoms): 159 to 195 s each on 16 vCPUs (AMD EPYC, Intel Xeon).", "r²SCAN optical spectrum in VASP, 4 runs (100 atoms): 378 to 766 s each on 16 vCPUs (AMD EPYC, Intel Xeon).", "r²SCAN+rVV10 elastic constants in VASP, with no result, 2 runs: 1,017 to 1,359 s each on 16 vCPUs (AMD EPYC)."]}